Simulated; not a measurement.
{"formula": "HgGeTe", "space_group": "P3m1", "property": "lattice thermal conductivity", "of": {"temperature_K": 300}, "method": {"name": "the phonons' Boltzmann equation with three-phonon, four-phonon and isotope scattering but none by electrons, and wave-like tunnelling between branches, on forces from r²SCAN+rVV10", "program": "The DFT code, phono3py 4.13 and FourPhonon 1.3, with our own scripts for the force constants", "known_error": "In our test on six metals, against the lattice's part in published calculations that have the electrons' scattering, three came within 15% and three were about 2 to 4 times too high, and four carbides and nitrides that we checked for their high values were 4 to 9 times too high."}, "notes": ["The crystal is taken as perfectly ordered, and any mixing of its elements on one kind of site, as in a solid solution, would usually lower the conductivity, and greatly if their masses differ widely.", "The conductivity is a mean over directions, for the perfect lattice as it is at 0 K, whether or not that survives to this temperature.", "The force constants were fitted to the forces in 128 randomly displaced supercells, without the long-range forces of Born charges, which need a gap.", "The strongest bonds set the cubic forces' share, which says little of a loosely held atom.", "The carriers' medians are weighted by the heat that each mode carries, and that of the free path needn't be the product of the other two. These medians follow whichever modes still carry the heat, so more scattering can raise them.", "Branches are counted from the lowest at each wavevector.", "The phonons' mesh has 5,415 wavevectors, and a listed mode's share of the heat is that of all its equivalent wavevectors together. The modes nearest Γ also stand for the longer waves that the mesh misses, so their shares, and those of the lowest frequencies, depend on the mesh. The four-phonon rates are sampled at random, so the lifetime and share of a mode that is scattered mostly that way can be far off.", "Tunnelling between branches is in the conductivity, and is left out of the shares of the heat and of the medians.", "The heat capacity and the diffusivity too are the vibrations' alone.", "The supercells' electrons are smeared by 0.2 eV, which weakens any anomaly that comes from the Fermi surface.", "Wavevectors q are in the reciprocal axes of the conventional cell.", "The values leave out spin–orbit coupling."], "caution": "Some of these results are doubtful; see the notes after them.", "values": {"conductivity_W_per_m_K": 1.0, "conductivity_by_axis_W_per_m_K": {"a": 1.1, "b": 1.1, "c": 0.8}, "isotopically_pure_conductivity_W_per_m_K": 1.0, "conductivity_in_100_nm_grains_W_per_m_K": 0.91, "conductivity_by_axis_within_one_100_nm_grain_W_per_m_K": {"a": 1.0, "b": 1.0, "c": 0.73}, "frequency_below_which_heat_is_carried_in_100_nm_grains_cm-1": {"50%": 33, "90%": 129}, "percent_of_heat_by_the_lowest_three_branches_in_100_nm_grains": 70, "lattice_thermal_diffusivity_mm2_per_s": 0.67, "isochoric_heat_capacity_MJ_per_m3_K": 1.51, "heat_carriers": {"median_free_path_nm": 4.7, "median_speed_km_per_s": 1.3, "median_lifetime_ps": 4.5, "percent_of_heat_capacity_that_carries_half_the_heat": 5.2}, "frequency_below_which_heat_is_carried_cm-1": {"50%": 31, "90%": 127}, "percent_of_heat_by_frequency_cm-1": {"0 to 20": 24, "20 to 40": 42, "40 to 60": 7, "60 to 80": 8, "80 to 100": 3, "100 to 120": 3, "120 to 140": 10, "over 140": 4}, "percent_of_heat_by_branch": {"1": 30, "2": 26, "3": 17, "4": 4, "5": 4, "6": 3, "7 to 9": 16}, "modes_that_carry_the_most_heat": [{"branch": 3, "at": "q = (1/19, 0, 0)", "equivalent_wavevectors": 6, "frequency_cm-1": 13, "speed_km_per_s": 2.8, "lifetime_ps": 20, "percent_of_heat": 1.9}, {"branch": 2, "at": "q = (1/19, 0, 0)", "equivalent_wavevectors": 6, "frequency_cm-1": 8, "speed_km_per_s": 1.8, "lifetime_ps": 35, "percent_of_heat": 1.4}, {"branch": 1, "at": "q = (0, 1/19, 1/15)", "equivalent_wavevectors": 6, "frequency_cm-1": 6, "speed_km_per_s": 1.3, "lifetime_ps": 74, "percent_of_heat": 1.2}, {"branch": 2, "at": "q = (1/19, 1/19, 1/15)", "equivalent_wavevectors": 12, "frequency_cm-1": 15, "speed_km_per_s": 2.2, "lifetime_ps": 13, "percent_of_heat": 1.0}, {"branch": 3, "at": "q = (1/19, 1/19, 1/15)", "equivalent_wavevectors": 12, "frequency_cm-1": 25, "speed_km_per_s": 2.7, "lifetime_ps": 8.0, "percent_of_heat": 0.9}, {"branch": 1, "at": "q = (1/19, 1/19, 2/15)", "equivalent_wavevectors": 12, "frequency_cm-1": 13, "speed_km_per_s": 1.6, "lifetime_ps": 25, "percent_of_heat": 0.9}, {"branch": 1, "at": "q = (1/19, 0, 1/15)", "equivalent_wavevectors": 6, "frequency_cm-1": 8, "speed_km_per_s": 1.8, "lifetime_ps": 26, "percent_of_heat": 0.8}, {"branch": 3, "at": "q = (1/19, 0, 1/15)", "equivalent_wavevectors": 6, "frequency_cm-1": 13, "speed_km_per_s": 2.1, "lifetime_ps": 18, "percent_of_heat": 0.8}], "heat_capacity_weighted_anharmonic_linewidth_percent_of_frequency": 5.9, "cubic_forces_at_classical_thermal_displacements_percent_of_harmonic": 28, "four_phonon_percent_of_heat_carrying_phonons_scattering": 17, "tunnelling_percent_of_conductivity": 11}, "structure": {"cell": {"a": 4.114, "c": 5.531}, "sites": [["Hg", "1a", 0, 0, 0], ["Ge", "1b", "1/3", "2/3", 0.316], ["Te", "1c", "2/3", "1/3", 0.5908]], "relaxed_in": "r²SCAN+rVV10", "starting_structure": "a calculated one from the Alexandria database"}, "ground_state": {"method": "r²SCAN+rVV10", "program": "dft", "energy_above_hull_meV_per_atom": 131, "magnetic_order": "none"}, "notes_on_the_results": {"notes": ["In r²SCAN+rVV10 the crystal has no gap, or one of under 0.1 eV. Heat that electrons carry, which is most of a good metal's, is left out, and so is their scattering of phonons. In our test, InAs, InSb and black phosphorus, whose calculated gaps are under 0.1 eV, came within 13% of their measured conductivities. Cu, TiC and θ-TaN came within 15% of the lattice's part in published calculations that have that scattering, but W was 4 times as high. Al was about 2 to 3.5 times as high as published even without it. TiN, HfN, TaC and NbC, which were checked for their high values, were 4 to 9 times as high as published lattice parts.", "The conductivity would be 20% higher without four-phonon scattering, and 1% lower in the relaxation-time approximation.", "Our own correction for the longest sound waves, which phono3py's mesh samples poorly, gives 4% of the conductivity.", "The grains' walls are taken to scatter every phonon. The conductivity in grains includes 0.11 W/(m K) of tunnelling, which was calculated again with the walls' scattering added to the modes' widths. The values by axis within one grain include tunnelling.", "Tunnelling isn't calculated again for the mean values without four-phonon scattering and with one isotope of each element, but is held at 0.11 W/(m K).", "By the fitted force constants, the lowest optical mode at Γ is 64 cm⁻¹, moving the atoms mostly perpendicular to c, with 50% of its kinetic energy on Hg, 37% on Te and 14% on Ge; and the lowest mode of the waves that double the cell, at A, is 33 cm⁻¹, moving the atoms mostly perpendicular to c, with 51% of its kinetic energy on Hg, 29% on Te and 20% on Ge. Under 40 cm⁻¹ the fit can be off by tens of cm⁻¹, and can hide a weak instability. A mode can be low because its atoms are heavy, so these shares needn't show which atom is held most loosely.", "At 300 K its phonons are strongly damped. Heat then also shifts their frequencies, which is left out, and can change the value by a third or more.", "A separate calculation of its harmonic spectrum, by frozen waves, found no imaginary mode at its own wavevectors."]}, "run_times": {"this_property": ["Drawing of randomly displaced supercells: 1 s on 4 vCPUs (AMD EPYC).", "r²SCAN+rVV10 single point, 132 runs: from 9 s (18 atoms, 32 k-points) to 70 s (30 atoms, 72 k-points) on 16 vCPUs, summing to 56 min.", "phono3py and FourPhonon, phonon Boltzmann transport with three-phonon scattering and randomly sampled four-phonon processes, after a fit of force constants to given forces (3 atoms, 5,415 three-phonon q-points): 3.2 min on 16 vCPUs (AMD EPYC).", "Together these used 16 vCPU-hours."]}}